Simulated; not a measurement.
{"formula": "Sr2MgAg7", "space_group": "P-4m2", "property": "relaxed structure and formation energy", "method": {"name": "r²SCAN", "program": "dft", "known_error": "On alloys and other crystals with few anions or none in our tests, it missed measured formation enthalpies by 0.05 eV per atom and volumes by 1.5% on average. Its competing phases and elements may have used any of our builds. Put on one zero, their energies agreed within 0.13 meV per atom in nine of ten, but about one magnetic run in fifty ended in another state."}, "notes": ["A learned potential took the relaxation's first steps, and DFT finished it. No distortion of lower symmetry was looked for, except any that an order of spins or orbitals brings, so the crystal may be unstable against one.", "The hull is built from a list of measured and predicted phases of these elements, in the same method. Most of those were relaxed by a learned potential and then loosely by DFT, which in a few left the potential's cell as it was.", "In our tests the cohesive energies of 22 transition metals missed by 0.4 eV per atom on average, and a compound carries its elements' errors in proportion.", "The states at the Fermi level are averaged over about 0.1 eV.", "A label such as Ag1 counts that element's sites, in the structure's order.", "The formation energy is relative to fcc Sr (ferromagnetic in r²SCAN, unlike the real metal; the moments lower that metal by about 8 meV per Sr atom), hcp Mg and fcc Ag.", "Our list of phases has no other structure of this formula, so none was compared."], "values": {"formation_energy_eV_per_atom": -0.164, "energy_above_hull_meV_per_atom": 66, "cohesive_energy_eV_per_atom": 2.7, "band_gap_eV": 0.0, "states_at_fermi_level_per_eV_per_atom": 0.45, "unenhanced_sommerfeld_coefficient_mJ_per_K2_per_mol_of_atoms": 1.07, "density_g_per_cm3": 6.78, "volume_Å3_per_atom": 23.37, "magnetic_order": "none", "dimensions_of_bonding": 3, "is_polar": false, "nearest_neighbours_Å": {"Ag–Ag": 2.73, "Mg–Ag": 2.81, "Sr–Ag": 3.3}, "neighbours": {"Sr": "14 Ag at 3.30 to 3.92 Å and 2 Mg at 3.92 Å", "Mg": "8 Ag (4 at 2.81 and 4 at 3.04 Å) and 4 Sr at 3.92 Å", "Ag1": "4 Ag at 2.81 Å, 4 Mg at 3.04 Å and 4 Sr at 3.92 Å", "Ag2 and Ag3": "8 Ag at 2.79 to 3.04 Å and 4 Sr at 3.73 Å [distorted cuboctahedron]", "Ag4": "5 Ag (1 at 2.73 and 4 at 2.79 Å) and 4 Sr at 3.30 Å", "Ag5": "3 Ag (1 at 2.73 and 2 at 2.81 Å), 2 Mg at 2.81 Å and 4 Sr at 3.37 Å"}, "lowest_mixture_of_other_formulas": [{"formula": "SrAg5", "space_group": "P6/mmm", "share_of_atoms": 0.4, "formation_energy_eV_per_atom": -0.181, "structure_is_from": "the Materials Project"}, {"formula": "SrAg2", "space_group": "Imma", "share_of_atoms": 0.4, "formation_energy_eV_per_atom": -0.287, "structure_is_from": "the Materials Project"}, {"formula": "MgAg", "space_group": "Pm-3m", "share_of_atoms": 0.2, "formation_energy_eV_per_atom": -0.211, "structure_is_from": "the Materials Project"}], "energy_above_that_mixture_meV_per_atom": 66}, "structure": {"cell": {"a": 4.299, "c": 12.648}, "sites": [["Sr", "2g", 0, 0.5, 0.259], ["Mg", "1a", 0, 0, 0], ["Ag", "1b", 0.5, 0.5, 0], ["Ag", "1c", 0.5, 0.5, 0.5], ["Ag", "1d", 0, 0, 0.5], ["Ag", "2g", 0, 0.5, 0.6403], ["Ag", "2g", 0, 0.5, 0.8564]], "relaxed_in": "r²SCAN", "before_relaxation": {"source": "a calculated one from the Alexandria database", "space_group": "P-4m2", "cell": {"a": 4.386, "c": 12.547}, "sites": [["Sr", "2g", 0, 0.5, 0.2606], ["Mg", "1a", 0, 0, 0], ["Ag", "1b", 0.5, 0.5, 0], ["Ag", "1c", 0.5, 0.5, 0.5], ["Ag", "1d", 0, 0, 0.5], ["Ag", "2g", 0, 0.5, 0.6403], ["Ag", "2g", 0, 0.5, 0.8576]]}}, "notes_on_the_results": {"notes": ["No lower state came from starting with parallel spins."]}, "run_times": {"relaxation_and_ground_state": ["The learned potential PET-MAD, first guess at the structure, which DFT may not use (10 atoms): 14 s on 4 vCPUs (AMD EPYC).", "r²SCAN single point, 5 runs (10 atoms): from 9 s (128 k-points, light settings) to 22 s (128 k-points, spin-polarised, light settings) on 4 vCPUs (AMD EPYC), summing to 89 s.", "r²SCAN relaxation (10 atoms, 144 k-points, 5 steps): 28 s on 4 vCPUs (AMD EPYC).", "r²SCAN relaxation (10 atoms, 384 k-points, 5 steps): 19 s on 16 vCPUs (AMD EPYC).", "r²SCAN single point with band energies (10 atoms, 196 k-points, bands at 111 k-points): 20 s on 16 vCPUs (AMD EPYC).", "Together these used 19 vCPU-minutes."]}}